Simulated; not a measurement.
{"formula": "Zr3AuAl3", "space_group": "Cmcm", "property": "optical response and colour of a metal", "method": {"name": "r²SCAN", "program": "dft", "known_error": "In our tests on 21 metals, its reflectance near 633 nm missed the measured one by 4 percentage points in the median, but by 19 to 28 in copper, TiN and AuAl₂, and in an earlier test by 38 in VN."}, "notes": ["The spectrum is that of independent particles, without local fields or spin–orbit coupling. The free electrons' damping isn't calculated, but taken as 0.1 eV. The transitions between bands are smeared by 0.1 eV, and their lifetimes, which would smooth peaks and dips, are left out.", "A reflectance is a flat surface's at normal incidence, and the colour is that of its mirror reflection in daylight. They and ε are means over polarisations. The film is free-standing and has that mean ε, and the sunlight is AM1.5G. The sphere is far smaller than the wavelength, and a value for a range is a mean over photon energy.", "The lowest plasmon is taken as the first energy at which ε₁ rises through zero with an ε₂ under 2, or under 5 if that zero is sharp. The strongest peak of energy loss can lie far higher. Over 8 eV ε₁ often grazes zero, so the plasmon can be many eV wide, and another zero could have counted. Its energy hasn't been tested against measurement."], "values": {"unscreened_plasma_energy_of_free_electrons_eV": 3.34, "least_unscreened_plasma_energy_over_polarisations_eV": 2.29, "polarisation_of_plasmon_and_onset": "along a", "lowest_plasmon_eV": 16.03, "interband_onset_eV": null, "reflectance_percent": {"450 nm": 44, "550 nm": 46, "633 nm": 49, "650 nm": 50}, "permittivity_at_633_nm": {"ε1": 0.02, "ε2": 15}, "interband_ε2": {"0.5 eV": 51, "0.75 eV": 44, "1 eV": 32, "1.25 eV": 25, "1.5 eV": 21, "2 eV": 15, "3 eV": 11, "5 eV": 9.1}, "colour_CIELAB": {"L*": 74, "a*": 0, "b*": 3, "C*": 3}, "sunlight_absorbed_by_an_opaque_piece_percent": 46, "daylight_through_a_10_nm_film_percent": 31, "width_of_hyperbolic_range_eV": 0.0, "absorption_of_a_small_sphere_in_water_um2_per_um3": {"400 to 700 nm": 18, "700 to 1350 nm": 6.2}, "mean_interband_ε2_from_800_to_2500_nm": 33}, "structure": {"cell": {"a": 3.818, "b": 10.451, "c": 13.51}, "sites": [["Zr", "4c", 0, 0.0015, 0.25], ["Zr", "8f", 0, 0.2969, 0.5987], ["Au", "4a", 0, 0, 0], ["Al", "4c", 0, 0.2731, 0.25], ["Al", "8f", 0, 0.4173, 0.1002]], "relaxed_in": "r²SCAN", "starting_structure": "a calculated one from the Alexandria database"}, "ground_state": {"method": "r²SCAN", "program": "dft", "energy_above_hull_meV_per_atom": 79, "magnetic_order": "none"}, "notes_on_the_results": {"notes": ["The free electrons' plasma energy is 3.34 eV (4.3 along a, 3.2 along b and 2.3 along c). The plasmon is given for light polarised along a, where the crystal conducts best. That polarisation's ε₁ first rises through zero at 2.20 eV, but with an ε₂ of 13 that is too damped to count as a plasmon. The lowest zero that is sharp, or has little loss, is the plasmon at 16.03 eV.", "For light polarised along a, the ε₂ of the transitions between bands is already over 1 at 0.3 eV, the lowest energy that is looked at, so no onset is given. A clear window, in which it stays under 1 just above the plasmon, is looked for only where the plasmon lies under 5 eV.", "At 633 nm, by axis, ε is −3.0 + 13i along a, 2.8 + 12i along b and 0.24 + 21i along c. Depending on the polarisation, it reflects 52% along a, 41% along b and 54% along c, a contrast of 13 points.", "The absorption of a small sphere of it in water has no strong, clear peak between 0.5 and 5 eV, but rises to 51 μm² per μm³ by 5 eV. The sphere's plasmon needs ε₁ near −3.5 and a small ε₂.", "From 0.53 eV to 2.28 eV, ε₁ is negative for one polarisation and positive for another, and that is the widest of several such stretches. But to count as hyperbolic it has to be larger in size than ε₂ in both, and no such range is 0.05 eV wide. Within that stretch it comes nearest at 1.36 eV, where ε is −12 + 28i along a, −3.4 + 16i along b and 8.5 + 27i along c."]}, "run_times": {"this_property": ["r²SCAN single point with independent-particle optics (14 atoms, 288 k-points, 144-point k-mesh for the optics, 174 bands, k·p interpolation between the k-points): 56 s on 16 vCPUs (AMD EPYC)."]}}